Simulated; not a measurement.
{"title": "Cl* + H* → HCl(g), at two top atoms that face each other across a trough (In–Cl and N–H) on InN(10-10)", "sort": "recombinative desorption", "process": "epitaxy on InN from the vapour, or its doping, pretreatment or contamination", "equation": "Cl* + H* → HCl(g)", "surface": "InN(10-10): the unreconstructed m-plane. It is clean but for the reacting site. The site is two top atoms that face each other across a trough (In and N), of which the first bears Cl and the second H. In the equation, * marks a group on the surface.", "series": [{"series": "recombinative desorption, as the crystal changes (reaction: Cl* + H* → HCl(g); face: (10-10); cover of the other sites: none; site: two top atoms that face each other across a trough)", "what_changes": "the crystal", "here": "InN, at two top atoms that face each other across a trough (In–Cl and N–H)"}, {"series": "recombinative desorption, as the reaction changes (crystal: InN; face: (10-10); cover of the other sites: none; site: two top atoms that face each other across a trough)", "what_changes": "the reaction", "here": "Cl* + H* → HCl(g), at two top atoms that face each other across a trough (In–Cl and N–H)"}, {"series": "recombinative desorption, as the site changes (reaction: Cl* + H* → HCl(g); crystal: InN; face: (10-10); cover of the other sites: none)", "what_changes": "the site", "here": "at two top atoms that face each other across a trough (In–Cl and N–H)"}], "method": {"slab": "The slab has 6 atomic layers, and was built at the bulk's r²SCAN+rVV10 lattice constants. Its lowest two layers are held, as is the underside's ending of H. The top's reconstruction and cover were chosen, and weren't tested against others. For this record DFT relaxed all but the 48 held atoms of the slab's 114 (In₄₈N₄₈H₁₇Cl), in a periodic cell of 14.15 by 11.41 Å at 90° (1.61 nm²) that is 22.5 Å high.", "dft": "Plane-wave PAW DFT in our DFT code, with a cutoff of 510 eV (around which the plane waves fade out), a 2×2 mesh of k-points shifted from Γ by 0.5 and 0.5 of a step, Gaussian smearing of 0.02 eV and a dipole correction. Each gas is one molecule in a box, at the same cutoff. Structures were converged on r²SCAN+rVV10's own forces, to 0.03 eV/Å unless a doubt says otherwise, by our optimiser, in which a learned potential only chooses the next point. Each energy is then a single point with a search for lower electronic states, magnetic ones included. The values in HSE06-D3(BJ), rev-vdW-DF2 and RPBE are such single points on r²SCAN+rVV10's structures, and not those methods' own minima or saddles. RPBE has no dispersion term, so can put a state that dispersion binds, as it does a large adsorbed molecule, far too high.", "search": "Paths were searched with the potential PET-MAD (PET-MAD-S 1.6, learned from r²SCAN without spin), with D3(BJ) added. From 1 choice of reacting atoms it relaxed 80 poses with the bonds half made, tried to climb from 1 of them to saddles, and drove the bonds from 10 other starts, and found 10 paths, repeats included. One of the lowest paths was then tried in DFT. A lower path, or another reaction altogether, may exist.", "zero_point_terms": "They are harmonic, from the vibrations of 10 atoms at and around the reacting bonds, with all the others held. Each is for r²SCAN+rVV10's own states, and needn't suit a method whose value is between others."}, "known_errors": ["This sort of step missed our check against measurements. Against 6 measured barriers to the desorption of H₂ from Si, Ge and diamond, and of HCl and HBr from Ge, with zero-point terms added and the lowest of our mechanisms for each, r²SCAN+rVV10 was off by 0.33 eV on average (15% of their mean size), and too high in 4. On the same structures the error was 0.34 eV (15%) in HSE06-D3(BJ), 0.43 eV (19%) in rev-vdW-DF2, 0.49 eV (21%) in RPBE. Of 8 differences over 0.3 eV between those cases, r²SCAN+rVV10 had the right sign in 8, and was off by 0.63 eV (39%) on average. Most of the references rest on desorption peaks with an assumed prefactor, and are uncertain by about 15%. The largest misses, on diamond, are each for one mechanism. ", "In 94 random steps of this kind, a second search with two to four times the tries found a path more than 0.1 eV lower, or one with no barrier, in 6, where barriers averaged 1.0 eV. Six slower ones hadn't ended, and neither search can find a mechanism that wasn't among its routes.", "On our structures, mostly of non-metals, VASP's single points repeated 133 of r²SCAN+rVV10's barriers to 0.008 eV on average (1% of their mean size), and 159 reaction energies to 0.012 eV (1%). A finer k-mesh moved such values by under 0.01 eV on average (under 1%), and by 0.17 eV at most.", "Energies are electronic ones, extrapolated to no smearing, with no zero-point, thermal or entropy terms and no spin–orbit coupling. They hold for this slab and coverage, and the slab's size wasn't varied for this case."], "reacting_bonds": {"site_and_mechanism": "the two groups join and leave", "bonds_to_form": ["Cl114–H113"], "bonds_to_break": ["N14–H113"], "bonds_free_to_break_or_stay": ["In2–Cl114"]}, "outcome": "No saddle was found. The atoms were dragged into the product's bonding, and fell out of it when they were let go. So as far as it was followed, the step needs only the rise to the products apart. The rest of the way to the gas wasn't calculated.", "values": [{"quantity": "rise with no saddle", "definition": "The energy of the products apart less that of the surface before the step. r²SCAN+rVV10 found no saddle on the way. The other methods didn't test for one.", "eV": {"r²SCAN+rVV10": 3.14, "HSE06-D3(BJ)": 3.22, "rev-vdW-DF2": 2.84, "RPBE": 2.51}, "agreement": "The slab's 3 methods with dispersion span 0.38 eV, or 12% of r²SCAN+rVV10's value.", "zero_point_term_to_add_eV": {"r²SCAN+rVV10": -0.16}}, {"quantity": "reaction energy", "definition": "The energy of the products apart less that of the surface before the step. It's negative where the step releases energy. The surface after is the lowest of 2 relaxed forms.", "eV": {"r²SCAN+rVV10": 3.14, "HSE06-D3(BJ)": 3.22, "rev-vdW-DF2": 2.84, "RPBE": 2.51}, "agreement": "The slab's 3 methods with dispersion agree on the sign, and span 0.38 eV, or 12% of r²SCAN+rVV10's value. RPBE, without dispersion, has the same sign as r²SCAN+rVV10.", "zero_point_term_to_add_eV": {"r²SCAN+rVV10": -0.16}}], "states": {"about": "All of these are r²SCAN+rVV10's, unless a key names another method. An atom's number is its place in the cell, and a bonded neighbour is any atom within about 1.3 times the sum of the covalent radii, which at a saddle can be a mere contact. Energies count from the surface before the step, with any arriving gas far away. Stiff vibrations are the harmonic ones above 1300 cm⁻¹, of the atoms around the reacting bonds alone. A slab's gap and edges are those of the whole thin slab at its k-points, surface states and underside included, so they aren't the material's own. Those points omit Γ, so they can overstate even the slab's gap, and serve only to compare states. Where a molecule has no bound empty level, its LUMO is a state of its box. The dipole is the whole cell's, and is positive where its positive end is on top.", "in_order": [{"state": "the surface before the step", "is": "a minimum", "energy_eV": 0.0, "lengths_Å": {"Cl114–H113": 2.51, "N14–H113": 1.02, "In2–Cl114": 2.41}, "stiff_vibrations_per_cm": [3391], "bonded_neighbours_Å": {"In2": "N6 2.08, N22 2.19, N23 2.19, Cl114 2.41", "N14": "H113 1.02, In10 2.10, In18 2.18, In19 2.18", "H113": "N14 1.02", "Cl114": "In2 2.41"}, "bader_charges_e": {"In2": 1.57, "N14": -1.42, "H113": 0.4, "Cl114": -0.67}, "gap_eV": {"r²SCAN+rVV10": 1.01, "HSE06-D3(BJ)": 1.64}, "band_edges_from_the_vacuum_eV": {"r²SCAN+rVV10": {"highest_filled": -5.57, "lowest_empty": -4.56}, "HSE06-D3(BJ)": {"highest_filled": -5.93, "lowest_empty": -4.29}}, "dipole_e_Å": 0.21}, {"state": "the path's start", "is": "a minimum", "energy_eV": 0.0, "lengths_Å": {"Cl114–H113": 2.51, "N14–H113": 1.02, "In2–Cl114": 2.41}}, {"state": "the path's end", "is": "no minimum, but the point to which the atoms were dragged", "energy_eV": 2.89, "lengths_Å": {"Cl114–H113": 1.28, "N14–H113": 3.04, "In2–Cl114": 4.31}}, {"state": "the surface after the step", "is": "a minimum", "bonded_neighbours_Å": {"In2": "N6 2.04, N23 2.12, N22 2.12", "N14": "In10 2.04, In19 2.11, In18 2.11"}, "bader_charges_e": {"In2": 1.42, "N14": -1.45}, "gap_eV": {"r²SCAN+rVV10": 1.18, "HSE06-D3(BJ)": 1.79}, "band_edges_from_the_vacuum_eV": {"r²SCAN+rVV10": {"highest_filled": -5.41, "lowest_empty": -4.24}, "HSE06-D3(BJ)": {"highest_filled": -5.73, "lowest_empty": -3.94}}, "dipole_e_Å": 0.52}, {"state": "the leaving gas", "is": "a molecule of HCl", "lengths_Å": {"Cl114–H113": 1.28}, "stiff_vibrations_per_cm": [2972], "bonded_neighbours_Å": {"H113": "Cl114 1.28", "Cl114": "H113 1.28"}, "bader_charges_e": {"H113": 0.29, "Cl114": -0.29}, "homo_lumo_gap_eV": {"r²SCAN+rVV10": 7.77, "HSE06-D3(BJ)": 8.29}}]}, "structures": {"about": "Positions in Å of the reacting groups and the atoms that hold them, with the vacuum along +z. The slab is periodic in its plane, so two bonded atoms may be printed a cell apart. The minima and saddles are r²SCAN+rVV10's.", "the path's start": "In2 5.31 2.97 14.85; N6 5.31 5.06 14.80; In10 5.31 -2.89 14.53; N14 5.31 -0.80 14.76; In18 3.49 0.01 13.85; In19 7.12 0.01 13.85; N22 3.58 2.14 13.79; N23 7.04 2.14 13.79; H113 5.31 -0.45 15.72; Cl114 5.31 1.75 16.93", "the surface after the step": "In2 5.31 3.00 14.55; N6 5.31 5.02 14.82; In10 5.31 -2.71 14.55; N14 5.31 -0.69 14.82; In18 3.54 -0.04 13.88; In19 7.08 -0.04 13.88; N22 3.54 2.11 13.78; N23 7.08 2.11 13.78"}, "run_times": ["relaxations with the learned potential PET-MAD and D3(BJ) (114 atoms): 24 s on 8 vCPUs (Intel Xeon).", "search for the step's paths with the learned potential PET-MAD and D3(BJ) (114 atoms): 697 s on 16 vCPUs (Intel Xeon).", "r²SCAN+rVV10 relaxation in our DFT code, with the learned potential PET-MAD choosing the steps, 3 runs (112 to 114 atoms): 84 to 156 s each on 16 vCPUs (Intel Xeon).", "r²SCAN+rVV10 single point in our DFT code, with a search for lower electronic states, 6 runs (112 to 114 atoms): 104 to 443 s each on 16 vCPUs (AMD EPYC, Intel Xeon).", "r²SCAN+rVV10 search for saddles and their ends in our DFT code, with the learned potential PET-MAD choosing the steps (114 atoms): 2,242 s on 16 vCPUs (Intel Xeon).", "r²SCAN+rVV10 relaxation of a molecule in our DFT code, with the learned potential PET-MAD choosing the steps (2 atoms): 19 s on 8 vCPUs (AMD EPYC).", "r²SCAN+rVV10 single point of a molecule in our DFT code, with a search for lower electronic states (2 atoms): 59 s on 8 vCPUs (Intel Xeon).", "rev-vdW-DF2 single point of a molecule in our DFT code, with a search for lower electronic states (2 atoms): 45 s on 8 vCPUs (Intel Xeon).", "RPBE single point of a molecule in our DFT code, with a search for lower electronic states (2 atoms): 33 s on 8 vCPUs (Intel Xeon).", "HSE06-D3(BJ) single point of a molecule in our DFT code, with a search for lower electronic states (2 atoms): 19 s on 8 vCPUs (Intel Xeon).", "rev-vdW-DF2 single point in our DFT code, with a search for lower electronic states, 2 runs (112 to 114 atoms): 95 to 375 s each on 16 vCPUs (AMD EPYC, Intel Xeon).", "RPBE single point in our DFT code, with a search for lower electronic states, 2 runs (112 to 114 atoms): 113 to 286 s each on 16 vCPUs (AMD EPYC).", "HSE06-D3(BJ) single point in our DFT code, with a search for lower electronic states, 2 runs (112 to 114 atoms): 29 to 30 s each on one H100.", "r²SCAN+rVV10 force constants by finite differences in our DFT code, 2 runs (112 to 114 atoms): 1,092 to 1,344 s each on 16 vCPUs (AMD EPYC, AMD EPYC 9755).", "r²SCAN+rVV10 force constants by finite differences in our DFT code (2 atoms): 62 s on 8 vCPUs (Intel Xeon)."]}